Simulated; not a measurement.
{"material": "amorphous Hf₆₀Sc₃₀Al₁₀ oxynitride with 31% N", "family": "amorphous high-κ oxides", "design": {"base": "Hf", "second": "Al", "second_percent": 10, "third": "Sc", "third_percent": 30, "fourth": null, "fourth_percent": 0, "nitrogen": 31}, "nominal_atomic_percent": {"Al": 3.91, "Hf": 23.45, "N": 18.88, "O": 42.03, "Sc": 11.73}, "method": "One cell of this glass, which learned potentials quenched from the melt and DFT then relaxed. One cell's values scatter about the glass's. Springs kept the hot anions from pairing. So fast a quench leaves more disorder than a real glass has, and the composition may really crystallise or unmix. VASP then calculated the cells in r²SCAN+rVV10 at one k-point, without spin. A cell counts as relaxed if no force is over 0.15 eV/Å. A learned potential proposes how the ions follow a strain or a field, and directions in which it slides are pinned. That can leave one cell's modulus a fifth too high. The moduli are Voigt's averages, an upper bound. Neighbours are counted within 1.32 times the cation's usual distance to its three nearest anions, and their means are over the cations. The mean bond length averages each kind of bond's median. The formation energy is from the elements' crystals and molecules, whose runs had their own cutoff and k-meshes, with no correction. The electrons' responses are plain r²SCAN's. The spectrum is of independent electrons on a finer mesh, with the empty bands raised by HSE06's shift. Tauc's line is fitted where α is 30,000 to 200,000 per cm, and no gap is given where it ends well below the cells' lowest transitions. The index is at 633 nm, from ε∞ in a finite field, with that spectrum's dispersion.", "check_against_measurements": {"summary": "Against measurements on dense films and bulk glasses of oxides and oxynitrides, this method's mean error, and its root-mean-square error in a change, were: density 1% low and 5% (45 cases); Young's modulus 18% low and 21% (29 cases); index 1% high and 3% (34 cases); dielectric constant κ 3% low and 37% (76 cases); Tauc gap 13% low and 23% (31 cases, and 1 with no value). Over amorphous materials of all sorts, they were 1% high and 2% for 50 bond lengths, and 1% high and 13% for 53 coordination numbers. No formation energy or thermal conductivity was compared.", "properties": {"density": {"bar": "met", "least_change_taken_as_resolved": "12%"}, "Young's modulus": {"bar": "missed, with an error in a change of 21% (23% among films), against a bar of 11% and 64% for predicting no change", "least_change_taken_as_resolved": "26%"}, "refractive index": {"bar": "missed, with an error in a change of 4.1% among films, against a bar of 3.5% and 19% for predicting no change", "least_change_taken_as_resolved": "7%"}, "dielectric constant κ": {"bar": "missed, with an error in a change of 37% (45% among films), against a bar of 15% and 90% for predicting no change", "least_change_taken_as_resolved": "57%"}, "Tauc gap": {"bar": "missed, with an error in a change of 23%, against a bar of 9% and 39% for predicting no change", "least_change_taken_as_resolved": "26%"}, "mean bond length": {"bar": "missed, with an error in a change of 2.7% among films, against a bar of 2% and 22% for predicting no change", "least_change_taken_as_resolved": "4%"}, "mean coordination number": {"bar": "missed, with an error in a change of 13% (15% among films), against a bar of 10% and 69% for predicting no change", "least_change_taken_as_resolved": "17%"}}}, "atoms_in_the_cell": {"Al": 4, "Hf": 24, "N": 19, "O": 42, "Sc": 11}, "density_g_per_cm3": 7.783, "youngs_modulus_gpa": 171.912, "mean_coordination": 5.744, "mean_bond_length_angstrom": 2.107, "formation_energy_ev_per_atom": -3.036, "static_dielectric_constant": 20.345, "refractive_index": 2.285, "tauc_gap_ev": 3.742, "bulk_modulus_gpa": 138.377, "shear_modulus_gpa": 66.481, "electronic_dielectric_constant": 4.968, "hse06_gap_between_levels_at_gamma_ev": 3.744, "failures": [], "structure_from_the_learned_potential": {"cubic_cell_side_angstrom": 10.762, "positions_angstrom": {"Al": [[9.405, 4.182, 6.995], [8.259, 2.685, 2.946], [5.786, 9.364, 2.261], [2.138, 1.313, 10.009]], "Hf": [[4.814, 6.865, 4.943], [1.672, 6.925, 5.021], [2.272, 1.115, 5.568], [7.535, 6.818, 7.166], [7.505, 10.587, 5.583], [5.394, 7.238, 9.957], [6.28, 4.134, 8.593], [8.946, 5.15, 10.124], [0.913, 3.469, 2.376], [6.351, 3.972, 5.174], [4.187, 1.929, 2.586], [1.418, 6.11, 10.365], [6.654, 1.975, 0.069], [7.442, 7.934, 4.161], [1.31, 10.497, 2.599], [9.028, 5.242, 4.187], [3.768, 7.023, 1.977], [7.469, 10.483, 8.801], [4.113, 10.413, 0.041], [9.775, 1.806, 0.197], [8.602, 10.467, 2.562], [0.569, 9.55, 10.466], [3.058, 4.112, 4.883], [8.501, 8.155, 0.029]], "N": [[9.854, 3.55, 3.337], [5.828, 6.121, 8.211], [3.279, 6.122, 3.829], [6.98, 6.091, 5.198], [10.63, 2.851, 7.059], [10.192, 9.543, 1.527], [2.196, 9.985, 0.877], [4.633, 5.788, 0.696], [5.493, 7.788, 3.245], [8.167, 1.475, 1.527], [7.302, 8.578, 6.194], [1.965, 5.42, 6.332], [3.222, 0.186, 9.028], [7.262, 3.926, 10.473], [0.425, 0.729, 9.853], [7.239, 4.178, 3.228], [2.893, 5.379, 9.198], [5.869, 0.376, 9.818], [8.466, 1.44, 9.402]], "O": [[4.93, 2.902, 9.407], [0.402, 0.546, 4.471], [9.062, 9.366, 4.282], [1.366, 2.922, 4.549], [10.056, 6.748, 0.443], [8.89, 7.032, 8.766], [1.058, 7.957, 9.234], [6.732, 10.021, 3.734], [3.791, 0.087, 6.389], [8.776, 6.924, 3.036], [9.996, 3.743, 0.404], [0.318, 5.999, 3.767], [4.816, 2.83, 4.363], [1.122, 8.725, 3.738], [0.543, 1.595, 1.818], [3.48, 7.834, 6.092], [8.377, 1.297, 4.183], [3.264, 1.669, 0.648], [2.897, 0.624, 3.623], [4.778, 8.587, 0.83], [3.976, 8.112, 8.833], [7.39, 6.428, 0.256], [8.246, 4.604, 8.204], [6.122, 3.001, 6.975], [1.687, 4.563, 0.853], [5.421, 3.009, 1.391], [9.299, 9.538, 9.586], [6.875, 8.577, 9.549], [9.519, 5.9, 6.31], [7.446, 9.167, 1.514], [2.116, 2.918, 9.426], [4.656, 5.033, 5.902], [1.171, 10.741, 6.9], [0.668, 8.097, 6.387], [2.932, 3.509, 2.8], [6.449, 0.369, 7.14], [9.184, 10.75, 6.695], [8.437, 3.658, 5.598], [2.992, 2.724, 6.586], [0.085, 5.22, 8.941], [1.85, 7.232, 1.305], [5.132, 0.209, 1.845]], "Sc": [[10.678, 6.934, 7.814], [2.893, 9.523, 7.611], [6.398, 4.86, 1.392], [3.495, 3.862, 10.661], [1.617, 3.918, 7.832], [3.666, 6.293, 7.631], [4.728, 1.324, 7.908], [10.644, 9.702, 5.543], [0.003, 7.481, 2.359], [10.287, 1.071, 8.016], [10.164, 2.306, 5.001]]}}, "structure_relaxed_by_dft": {"cubic_cell_side_angstrom": 10.751, "positions_angstrom": {"Al": [[9.395, 4.179, 6.997], [8.238, 2.684, 2.94], [5.781, 9.357, 2.252], [2.133, 1.327, 9.999]], "Hf": [[4.794, 6.88, 4.955], [1.66, 6.927, 5.016], [2.266, 1.116, 5.564], [7.534, 6.823, 7.167], [7.483, 10.588, 5.56], [5.397, 7.226, 9.949], [6.269, 4.12, 8.585], [8.93, 5.143, 10.106], [0.909, 3.489, 2.394], [6.353, 3.971, 5.17], [4.193, 1.927, 2.586], [1.403, 6.081, 10.361], [6.644, 1.951, 0.074], [7.43, 7.923, 4.145], [1.305, 10.503, 2.604], [9.03, 5.241, 4.186], [3.752, 7.032, 1.977], [7.467, 10.463, 8.76], [4.101, 10.396, 0.038], [9.776, 1.82, 0.209], [8.58, 10.454, 2.557], [0.586, 9.528, 10.458], [3.065, 4.108, 4.876], [8.495, 8.146, 0.012]], "N": [[9.83, 3.541, 3.337], [5.82, 6.11, 8.185], [3.28, 6.116, 3.83], [6.99, 6.095, 5.182], [10.622, 2.841, 7.052], [10.187, 9.549, 1.529], [2.207, 9.936, 0.905], [4.622, 5.795, 0.696], [5.462, 7.8, 3.258], [8.164, 1.482, 1.524], [7.307, 8.577, 6.183], [1.966, 5.415, 6.331], [3.2, 0.193, 9.013], [7.255, 3.921, 10.465], [0.427, 0.72, 9.869], [7.226, 4.181, 3.227], [2.903, 5.364, 9.199], [5.859, 0.373, 9.773], [8.458, 1.44, 9.391]], "O": [[4.923, 2.883, 9.398], [0.399, 0.543, 4.472], [9.034, 9.374, 4.286], [1.361, 2.924, 4.54], [10.047, 6.745, 0.437], [8.889, 7.017, 8.773], [1.083, 7.929, 9.218], [6.716, 10.015, 3.719], [3.777, 0.082, 6.38], [8.785, 6.923, 3.034], [10.008, 3.764, 0.403], [0.334, 5.969, 3.747], [4.823, 2.81, 4.358], [1.105, 8.716, 3.748], [0.557, 1.606, 1.828], [3.439, 7.842, 6.082], [8.364, 1.292, 4.172], [3.26, 1.655, 0.649], [2.901, 0.621, 3.624], [4.79, 8.572, 0.833], [3.976, 8.112, 8.834], [7.373, 6.429, 0.24], [8.225, 4.609, 8.188], [6.139, 2.991, 6.964], [1.715, 4.562, 0.867], [5.396, 3.023, 1.373], [9.315, 9.521, 9.558], [6.872, 8.566, 9.521], [9.517, 5.893, 6.31], [7.435, 9.146, 1.507], [2.101, 2.928, 9.437], [4.661, 5.034, 5.88], [1.169, 10.722, 6.894], [0.646, 8.086, 6.384], [2.938, 3.496, 2.802], [6.422, 0.353, 7.116], [9.162, 0.001, 6.689], [8.436, 3.666, 5.595], [2.987, 2.725, 6.581], [0.09, 5.202, 8.923], [1.83, 7.216, 1.304], [5.162, 0.226, 1.817]], "Sc": [[10.672, 6.917, 7.812], [2.871, 9.503, 7.597], [6.394, 4.861, 1.389], [3.505, 3.843, 10.673], [1.625, 3.907, 7.82], [3.651, 6.287, 7.637], [4.726, 1.308, 7.897], [10.615, 9.692, 5.541], [0.008, 7.476, 2.361], [10.27, 1.059, 8.019], [10.138, 2.3, 4.996]]}}, "run_times": ["melt and quench on the learned potential PET-MAD-S 1.6 (with VASP's single points, to correct its pressure), 6 runs (97 to 102 atoms): 6,272 to 10,957 s each on 4 vCPUs (AMD EPYC).", "r²SCAN+rVV10 relaxation in VASP, 6 runs (97 to 102 atoms): 461 to 1,361 s each on 16 vCPUs (AMD EPYC, Intel Xeon).", "r²SCAN response to a field in VASP, 4 runs (97 to 102 atoms): 1,073 to 2,020 s each on 16 vCPUs (AMD EPYC, Intel Xeon).", "r²SCAN+rVV10 force constants in VASP, 4 runs (97 to 102 atoms): 679 to 1,096 s each on 16 vCPUs (AMD EPYC).", "r²SCAN+rVV10 elastic constants in VASP, 6 runs (97 to 102 atoms): 967 to 1,758 s each on 16 vCPUs (AMD EPYC, Intel Xeon).", "HSE06 levels in VASP, 4 runs (97 to 102 atoms): 186 to 407 s each on 16 vCPUs (Intel Xeon).", "r²SCAN optical spectrum in VASP, 4 runs (97 to 102 atoms): 547 to 1,031 s each on 16 vCPUs (AMD EPYC, Intel Xeon)."]}